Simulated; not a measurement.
{"formula": "Cs6CdBr8", "space_group": "Fm-3m", "property": "effective masses", "method": {"name": "r²SCAN+rVV10 without spin–orbit coupling or phonons, as the bare bands' conductivity masses, averaged over each edge's carriers at 300 K", "program": "The DFT code and BoltzTraP2 26.3.1", "known_error": "We have no test on bands as narrow as its holes', whose masses depend strongly on the functional, and whose real carriers often hop as small polarons, while in our tests the electrons' masses of 12 semiconductors were 8% off HSE06's."}, "notes": ["The distance to the next band is the least at one k-point, among the states within 0.1 eV of the edge.", "Spin–orbit coupling splits a degenerate valence top, and in our tests on nine cubic crystals made the holes' density-of-states mass 1.8 times lighter.", "The remaining notes are on the crystal's structure and ground state.", "The gap of a halide in r²SCAN+rVV10 is typically 25 to 35% too narrow, by our tests."], "caution": "Some of these results are doubtful; see the notes after them.", "values": {"electron_mass_mₑ": 0.54, "electron_density_of_states_mass_mₑ": 0.53, "effective_density_of_conduction_states_at_300_K_per_cm3": 9.8e+18, "conduction_bottom_at": "Γ", "distance_to_the_next_conduction_band_eV": 1.64, "hole_mass_mₑ": 13, "hole_density_of_states_mass_mₑ": 24, "effective_density_of_valence_states_at_300_K_per_cm3": 3e+21, "valence_top_at": "X", "distance_to_the_next_valence_band_eV": 0.0}, "structure": {"cell": {"a": 14.176}, "sites": [["Cs", "24d", 0, 0.25, 0.25], ["Cd", "4a", 0, 0, 0], ["Br", "8c", 0.25, 0.25, 0.25], ["Br", "24e", 0.1997, 0, 0]], "relaxed_in": "r²SCAN+rVV10", "starting_structure": "a calculated one, made by putting other elements into a structure from the Materials Project or the Crystallography Open Database and relaxing it with the learned potential PET-OMat"}, "ground_state": {"method": "r²SCAN+rVV10", "program": "dft", "energy_above_hull_meV_per_atom": 66, "magnetic_order": "none"}, "notes_on_the_results": {"notes": ["Two bands meet at the valence top, to within 5 meV.", "HSE06 puts the valence top at L, so the holes' masses may differ from these.", "The remaining notes are on the crystal's structure and ground state.", "Another structure of this formula, one from Alexandria in space group R-3, lies 23 meV per atom below the crystal."]}, "run_times": {"this_property": ["r²SCAN+rVV10 single point with band energies, 3 runs (15 atoms, 16 k-points): from 6 s (bands at 1 k-point) to 14 s (bands at 8 k-points) on 4 vCPUs, summing to 27 s.", "r²SCAN+rVV10 single point with band energies, 4 runs (15 atoms, 16 k-points): from 20 s (bands at 53 k-points) to 54 s (bands at 320 k-points) on 16 vCPUs (Intel Xeon), summing to 2.4 min.", "BoltzTraP2, band interpolation and Boltzmann transport (15 atoms, 16 bands, 125 irreducible k-points): 7 s on 4 vCPUs (AMD EPYC).", "Together these used 40 vCPU-minutes."]}}